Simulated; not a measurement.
{"formula": "Ag2Se", "space_group": "Fm-3m", "property": "band gap", "method": {"name": "HSE06, without phonons or spin–orbit coupling", "program": "dft", "known_error": "In our tests HSE06 closed several narrow gaps, of up to 0.3 eV, and an optical one of 0.75 eV. A zero can also be false where the real crystal has a lower symmetry."}, "notes": ["The calculation keeps the crystal's symmetry, so it could miss a gap that needs orbitals or charges to order, or atoms to pair.", "The remaining notes are on the crystal's structure and ground state.", "r²SCAN puts Cu's and Ag's filled d levels too high, so such a compound's gap is typically 0.6 to 1.1 eV too narrow, and can close."], "values": {"band_gap_eV": 0.0}, "measured": ["Measured on Ag2Se (phase not stated): band gap 0.15 eV (298 K, direct).", "Measured on Ag2Se (β, orthorhombic, P212121): band gap 0.15 eV (bulk).", "Measured on Ag2Se (P212121): band gap 0.2 eV (polycrystal)."], "structure": {"cell": {"a": 6.392}, "sites": [["Ag", "8c", 0.25, 0.25, 0.25], ["Se", "4a", 0, 0, 0]], "relaxed_in": "r²SCAN", "starting_structure": "a calculated one from the Materials Project"}, "ground_state": {"method": "r²SCAN", "program": "dft", "energy_above_hull_meV_per_atom": 39, "band_gap_eV": 0.0, "magnetic_order": "none"}, "notes_on_the_results": {"notes": ["The bands touch, cross or nearly do, so any gap is under 0.05 eV.", "The band edges aren't followed once the gap has closed, so how far the bands overlap or have crossed is unknown.", "The remaining notes are on the crystal's structure and ground state.", "The crystal's relaxation began in space group I4/mmm with 3 atoms in the primitive cell, and ended within 0.03 Å of the higher symmetry of space group Fm-3m.", "The crystal lies 39 meV per atom above another structure of this formula, a measured one (COD 2230972) in space group P2_12_12_1."]}, "run_times": {"this_property": ["HSE06 single point, 2 runs (3 atoms, 6×6×6 k-mesh): 7 to 9 s each on 16 vCPUs (Intel Xeon)."]}}